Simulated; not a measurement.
{"material": "amorphous SiO₂/largely crystalline HfO₂ with an oxide layer of Al, at 10.9×10¹⁴ cations/cm²", "family": "thinner and thicker dipole layers between amorphous silica and largely crystalline hafnia", "design": {"dopant": "Al", "codopant": null, "share": 50, "cations": 12}, "added_cations_1e14_per_cm2": {"Al": 10.88}, "method": "Learned potentials made this structure. NEP89 quenched the two films, and PET-MAD relaxed them, and then, with every mass set to 25 u, melted the middle of the stack at 5000 K, held it at 3200 K for 4.5 ps, cooled it to 1400 K in 9 ps and then to 100 K, and relaxed it. r²SCAN at 500 eV (PAW, Γ point, dipole correction) then relaxed it for up to 12 steps, towards 0.12 eV/Å. Atoms tagged 0 stayed where the potentials put them, and those tagged 2 moved as one body. The undoped stacks' and crystalline oxides' values were calculated beforehand in the DFT code, with the same PAW files. A threshold shift is the vacuum step of a blank, which is the same stack with a layer of HfO₂, less this stack's. The blank's layer has as many cations as this one. What HSE06 adds to the blank is taken from a blank with eight. No cell was tested for whether bonds still join the silica to the hafnia.", "check_against_measurements": "At this dose the method failed its check. With La, Al and Y, mean shifts from the blank were 0.37 V off, where predicting no shift gives 0.29, though the three came out in the measured order. From the stack with no layer, which wasn't the check's zero, they were 0.20 V off. The measured values were interpolated or scaled from other doses, and the other elements and quantities are unchecked at this one. Measured with Al alone, in other stacks: +40 mV for each 10¹⁴/cm² (Suarez-Segovia et al., IEEE Electron Device Letters), and +0.12 V for 0.56 nm of its oxide (Zheng et al., IEEE Transactions on Electron Devices, 2022).", "limits": "There is no silicon channel, gate metal or fixed charge, and the layer was put at the interface by hand. The potentials have no explicit long-range electrostatics. PET-MAD's energies favour large dipoles more than r²SCAN's do, so it probably exaggerates differences between layers. The slab's free faces can set its gap. The melt's height is fixed by an assumed volume for each oxide, which the added thickness mostly repeats.", "note": "This is one small glass. Its step scatters from glass to glass by 0.6 to 1.2 V, depending on the layer, so only the mean of many is a prediction. A state's shares are as the DFT code divides it among the atoms, and another division would give other shares.", "zero_of_the_shifts": "The blank only adds HfO₂ to HfO₂, which should shift nothing, yet its vacuum step lies 0.41 ± 0.05 V from that of the stack with no layer, for an unknown cause. So the zero of these shifts is unsure by about that much, and those from the blank were mostly more negative than the measured ones.", "threshold_shift_of_all_cells_V": {"mean": 0.295, "standard_error": 0.088, "cells": 125, "mean_from_the_stack_with_no_layer": 0.718}, "r2SCAN": {"vacuum_step_hafnia_less_silica_eV": -1.652, "slab_gap_eV": 4.138, "highest_filled_state_shares": {"Si": 0.01, "O": 0.94, "Hf": 0.01, "Al": 0.05}, "lowest_empty_state_shares": {"Si": 0.0, "O": 0.4, "Hf": 0.6, "Al": 0.0}, "threshold_shift_V": -0.261, "largest_force_left_eV_per_angstrom": 0.088, "dopants": {"Al": {"effective_coordination_number": 4.07, "oxygen_bond_angstrom": 1.788, "share_of_its_oxygens_on_Si": 0.21, "share_of_its_oxygens_on_Hf": 0.64}}, "Si_O_Si_bridges": 44, "oxygens_on_one_Si": 8, "O_O_bonds": 0}, "structure_from_the_learned_potentials": {"cell_angstrom": [10.5, 10.5, 29.0], "elements": "Si O Si O O O O O O Si O O O O Si Si O Si O Si O O O O Si O Si Si O O Si O O Si Si Si O O O Si O Si O O O Si Si Si Si O O O O O O O O O O O Si Si O O Si O O Si O O O O O O O Hf Hf O O Hf O O O Hf O O Hf O Hf O O Hf O Hf O O Hf Hf O O Hf O O Hf O O O O Hf Hf Hf O O O O O Hf O Hf O O O O O O O O Hf Hf O O O Hf Hf Hf O O O O O O Hf Hf O O Al Al Al O Al O Al O Al O O O Al O Al O O O Al Al Al O Al O O O O O O", "tags": "000101000011010100011110011110011111011001010010000110010001110111100011112121111121212121212111112212112121222211122122222112111221221212221222111111111111111111111111111111", "positions_angstrom": [[9.522, 5.212, 6.413], [1.116, 10.161, 7.624], [8.882, 2.516, 6.406], [3.287, 9.891, 11.885], [2.77, 6.05, 5.581], [7.657, 3.651, 12.572], [8.828, 3.955, 5.629], [6.67, 3.954, 8.979], [2.35, 8.626, 5.698], [1.227, 9.735, 6.034], [0.287, 7.771, 12.405], [9.383, 5.478, 12.517], [7.623, 1.512, 6.139], [4.511, 8.349, 10.028], [9.323, 7.994, 6.353], [3.29, 4.411, 9.208], [2.025, 3.406, 5.318], [4.542, 7.228, 8.864], [2.175, 1.933, 7.369], [2.613, 0.681, 11.264], [5.453, 0.668, 13.09], [0.483, 1.715, 9.295], [1.033, 0.87, 11.664], [5.944, 7.46, 8.045], [6.15, 8.318, 6.665], [3.384, 1.971, 11.893], [9.389, 7.017, 12.032], [10.226, 7.91, 9.45], [2.745, 0.529, 9.65], [8.635, 5.38, 7.781], [1.447, 2.0, 5.912], [7.367, 9.497, 10.558], [5.909, 2.045, 10.884], [5.024, 1.973, 12.272], [8.951, 4.127, 11.78], [10.39, 1.624, 10.78], [1.71, 0.561, 5.191], [4.238, 3.125, 9.305], [5.461, 8.523, 12.492], [3.375, 7.465, 6.149], [9.518, 6.581, 5.57], [6.448, 4.208, 13.598], [7.717, 8.217, 6.245], [4.186, 5.774, 9.524], [3.365, 7.484, 7.774], [2.111, 4.739, 6.294], [1.555, 7.032, 11.616], [8.258, 4.146, 8.756], [6.875, 0.624, 7.305], [3.033, 4.495, 7.59], [9.944, 7.774, 7.859], [3.058, 7.422, 11.994], [10.288, 3.064, 11.666], [5.924, 9.937, 6.758], [8.842, 2.826, 8.004], [9.932, 9.477, 9.779], [4.935, 7.755, 5.694], [0.576, 4.932, 6.793], [10.242, 9.147, 5.664], [1.186, 7.411, 10.023], [8.495, 10.255, 9.734], [5.742, 2.671, 9.393], [5.98, 1.523, 8.298], [9.159, 7.109, 10.423], [4.134, 8.542, 11.588], [8.837, 4.377, 10.213], [5.172, 3.356, 13.075], [1.67, 0.915, 8.521], [10.326, 1.927, 6.034], [8.086, 10.448, 8.15], [2.135, 4.038, 10.282], [1.411, 5.56, 12.162], [4.784, 9.112, 19.651], [6.747, 8.492, 15.393], [1.565, 4.844, 23.805], [0.24, 10.136, 16.837], [8.57, 6.289, 22.274], [8.764, 3.698, 19.756], [7.065, 9.637, 18.794], [10.375, 7.713, 19.556], [6.859, 4.022, 17.836], [1.741, 9.016, 16.569], [6.813, 2.453, 21.799], [10.327, 2.458, 19.637], [1.558, 2.4, 23.742], [5.094, 6.537, 20.029], [3.314, 3.696, 23.381], [1.641, 6.381, 19.977], [6.815, 3.703, 23.385], [1.631, 1.507, 20.17], [5.068, 10.094, 23.801], [3.319, 2.751, 19.61], [10.312, 7.696, 21.784], [3.144, 7.931, 19.717], [8.581, 1.126, 20.215], [1.529, 8.957, 19.626], [5.29, 10.203, 14.894], [5.271, 0.193, 18.472], [6.818, 10.423, 21.988], [8.571, 10.101, 23.799], [6.981, 2.864, 19.718], [3.318, 5.167, 21.989], [2.061, 3.505, 16.204], [6.69, 7.912, 19.735], [10.314, 10.422, 21.978], [1.162, 1.257, 16.046], [3.313, 2.446, 21.793], [3.534, 4.448, 18.24], [5.068, 1.038, 22.279], [10.318, 8.95, 23.367], [1.566, 1.034, 22.266], [10.307, 2.45, 21.787], [9.683, 1.332, 17.905], [7.01, 1.505, 18.159], [8.528, 7.092, 20.175], [8.566, 2.408, 23.751], [5.068, 6.285, 22.278], [9.648, 9.314, 18.433], [3.319, 8.948, 23.371], [6.828, 7.701, 21.792], [3.322, 7.694, 21.789], [3.32, 10.419, 21.981], [5.062, 4.846, 23.809], [9.278, 1.932, 14.99], [9.397, 9.62, 15.418], [1.567, 7.653, 23.737], [4.993, 1.336, 20.137], [1.771, 5.382, 17.957], [7.803, 2.768, 16.465], [8.578, 7.657, 23.75], [6.817, 5.174, 21.996], [10.343, 6.345, 18.043], [8.566, 1.042, 22.273], [1.567, 6.28, 22.27], [5.352, 5.302, 18.284], [5.061, 2.403, 23.755], [1.267, 3.735, 19.014], [5.073, 7.654, 23.748], [8.567, 4.851, 23.806], [10.317, 5.168, 21.985], [3.204, 7.086, 17.807], [6.823, 8.951, 23.377], [10.313, 3.697, 23.377], [1.569, 10.094, 23.792], [4.587, 9.59, 16.956], [4.735, 6.439, 14.589], [3.357, 8.366, 16.486], [0.328, 2.781, 15.399], [1.071, 5.802, 15.942], [2.843, 1.855, 16.345], [6.936, 0.871, 15.661], [6.893, 7.018, 16.338], [3.611, 1.612, 17.96], [8.328, 8.363, 14.604], [8.876, 1.108, 10.627], [6.115, 5.774, 13.639], [6.838, 6.868, 18.074], [9.848, 5.765, 16.409], [8.199, 7.73, 12.864], [7.073, 9.083, 12.189], [9.614, 3.976, 16.331], [3.428, 5.412, 14.29], [1.155, 3.547, 13.842], [8.45, 0.226, 18.706], [8.387, 0.492, 14.732], [1.526, 3.884, 11.991], [6.89, 3.686, 15.066], [2.038, 4.734, 14.874], [5.429, 6.035, 16.234], [3.946, 1.05, 15.284], [4.128, 8.139, 14.914], [8.598, 6.798, 15.674], [7.818, 9.97, 13.493], [5.237, 3.854, 19.85]]}, "structure_after_r2SCAN": {"cell_angstrom": [10.5, 10.5, 29.0], "elements": "Si O Si O O O O O O Si O O O O Si Si O Si O Si O O O O Si O Si Si O O Si O O Si Si Si O O O Si O Si O O O Si Si Si Si O O O O O O O O O O O Si Si O O Si O O Si O O O O O O O Hf Hf O O Hf O O O Hf O O Hf O Hf O O Hf O Hf O O Hf Hf O O Hf O O Hf O O O O Hf Hf Hf O O O O O Hf O Hf O O O O O O O O Hf Hf O O O Hf Hf Hf O O O O O O Hf Hf O O Al Al Al O Al O Al O Al O O O Al O Al O O O Al Al Al O Al O O O O O O", "tags": "000101000011010100011110011110011111011001010010000110010001110111100011112121111121212121212111112212112121222211122122222112111221221212221222111111111111111111111111111111", "positions_angstrom": [[9.522, 5.212, 6.413], [1.116, 10.161, 7.624], [8.882, 2.516, 6.406], [3.403, 9.959, 11.875], [2.77, 6.05, 5.581], [7.737, 3.632, 12.496], [8.828, 3.955, 5.629], [6.67, 3.954, 8.979], [2.35, 8.626, 5.698], [1.227, 9.735, 6.034], [0.339, 7.822, 12.386], [9.435, 5.512, 12.492], [7.623, 1.512, 6.139], [4.517, 8.372, 9.999], [9.323, 7.994, 6.353], [3.311, 4.414, 9.191], [2.025, 3.406, 5.318], [4.542, 7.228, 8.864], [2.175, 1.933, 7.369], [2.687, 0.722, 11.248], [5.633, 0.681, 12.959], [0.503, 1.733, 9.293], [1.105, 0.906, 11.664], [5.944, 7.46, 8.045], [6.15, 8.318, 6.665], [3.482, 2.002, 11.863], [9.451, 7.05, 11.996], [10.273, 7.954, 9.428], [2.765, 0.539, 9.635], [8.635, 5.38, 7.781], [1.447, 2.0, 5.912], [7.398, 9.526, 10.503], [5.98, 2.083, 10.844], [5.117, 2.009, 12.225], [9.025, 4.158, 11.74], [10.444, 1.646, 10.787], [1.71, 0.561, 5.191], [4.246, 3.124, 9.284], [5.578, 8.527, 12.412], [3.375, 7.465, 6.149], [9.518, 6.581, 5.57], [6.55, 4.271, 13.487], [7.717, 8.217, 6.245], [4.196, 5.777, 9.529], [3.365, 7.484, 7.774], [2.111, 4.739, 6.294], [1.62, 7.129, 11.58], [8.258, 4.146, 8.756], [6.875, 0.624, 7.305], [3.033, 4.495, 7.59], [9.944, 7.774, 7.859], [3.106, 7.521, 12.005], [10.356, 3.098, 11.658], [5.924, 9.937, 6.758], [8.842, 2.826, 8.004], [9.973, 9.517, 9.762], [4.935, 7.755, 5.694], [0.576, 4.932, 6.793], [10.242, 9.147, 5.664], [1.253, 7.511, 9.994], [8.537, 10.293, 9.718], [5.749, 2.68, 9.368], [5.98, 1.523, 8.298], [9.233, 7.121, 10.392], [4.216, 8.596, 11.567], [8.905, 4.396, 10.178], [5.266, 3.384, 13.045], [1.67, 0.915, 8.521], [10.326, 1.927, 6.034], [8.086, 10.448, 8.15], [2.151, 4.029, 10.246], [1.486, 5.641, 12.068], [5.139, 9.405, 19.494], [7.037, 8.694, 15.264], [1.919, 5.16, 23.598], [0.532, 10.342, 16.624], [8.924, 6.605, 22.068], [9.108, 3.962, 19.542], [7.404, 9.901, 18.581], [10.725, 7.983, 19.359], [7.18, 4.275, 17.662], [2.002, 9.188, 16.377], [7.167, 2.769, 21.592], [10.667, 2.727, 19.427], [1.912, 2.717, 23.535], [5.428, 6.83, 19.843], [3.668, 4.012, 23.174], [1.984, 6.678, 19.789], [7.169, 4.019, 23.178], [1.977, 1.786, 19.965], [5.422, 10.411, 23.595], [3.647, 3.032, 19.409], [10.666, 8.012, 21.577], [3.497, 8.217, 19.522], [8.923, 1.402, 20.009], [1.888, 9.237, 19.395], [5.546, 10.346, 14.806], [5.596, 0.456, 18.29], [7.172, 10.739, 21.781], [8.925, 10.417, 23.592], [7.318, 3.142, 19.517], [3.672, 5.483, 21.783], [2.334, 3.709, 16.072], [7.031, 8.188, 19.529], [10.668, 10.738, 21.771], [1.47, 1.451, 15.849], [3.667, 2.762, 21.587], [3.857, 4.69, 18.041], [5.422, 1.354, 22.072], [10.672, 9.266, 23.161], [1.92, 1.351, 22.06], [10.66, 2.766, 21.581], [10.021, 1.58, 17.696], [7.347, 1.761, 17.967], [8.878, 7.382, 19.971], [8.92, 2.724, 23.544], [5.422, 6.602, 22.071], [9.972, 9.574, 18.252], [3.673, 9.264, 23.165], [7.182, 8.017, 21.586], [3.675, 8.011, 21.582], [3.674, 10.735, 21.774], [5.416, 5.163, 23.603], [9.53, 2.119, 14.829], [9.679, 9.824, 15.227], [1.921, 7.969, 23.53], [5.365, 1.631, 19.929], [2.102, 5.643, 17.768], [8.075, 2.967, 16.295], [8.931, 7.973, 23.543], [7.171, 5.49, 21.789], [10.667, 6.601, 17.862], [8.92, 1.358, 22.066], [1.921, 6.597, 22.064], [5.666, 5.552, 18.115], [5.415, 2.72, 23.548], [1.603, 4.028, 18.87], [5.427, 7.97, 23.541], [8.921, 5.168, 23.599], [10.67, 5.484, 21.778], [3.537, 7.311, 17.632], [7.177, 9.267, 23.171], [10.667, 4.013, 23.17], [1.923, 10.411, 23.585], [4.835, 9.801, 16.834], [5.0, 6.622, 14.416], [3.624, 8.572, 16.323], [0.579, 2.955, 15.275], [1.345, 6.0, 15.765], [3.137, 2.078, 16.174], [7.203, 1.043, 15.506], [7.192, 7.213, 16.171], [3.938, 1.869, 17.778], [8.61, 8.561, 14.46], [8.929, 1.132, 10.634], [6.284, 5.844, 13.418], [7.153, 7.104, 17.899], [10.14, 5.971, 16.256], [8.291, 7.822, 12.806], [7.165, 9.178, 12.149], [9.885, 4.183, 16.162], [3.671, 5.614, 14.18], [1.381, 3.674, 13.738], [8.787, 0.491, 18.509], [8.634, 0.678, 14.548], [1.569, 3.963, 11.925], [7.035, 3.838, 14.965], [2.291, 4.899, 14.717], [5.738, 6.24, 16.046], [4.23, 1.244, 15.142], [4.413, 8.33, 14.78], [8.892, 7.001, 15.522], [8.064, 10.123, 13.33], [5.569, 4.145, 19.674]]}, "run_times": ["melt and quench of 2 cells with the learned potential PET-MAD, 64 runs (174 atoms): 3,056 to 6,190 s each on 4 vCPUs (AMD EPYC).", "r²SCAN relaxation, 128 runs (174 atoms): 103 to 1,002 s each on 16 vCPUs (AMD EPYC, Intel Xeon).", "HSE06 single point, 4 runs (174 atoms): 357 to 930 s each on 16 vCPUs (AMD EPYC, Intel Xeon)."]}